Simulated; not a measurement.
{"formula": "Y3Te2Se", "space_group": "C2/m", "property": "band gap", "method": {"name": "HSE06, without phonons or spin–orbit coupling, but for the values that name the coupling", "program": "dft", "known_error": "In our tests HSE06 closed several narrow gaps, of up to 0.3 eV, and an optical one of 0.75 eV. A zero can also be false where the real crystal has a lower symmetry."}, "notes": ["The calculation keeps the crystal's symmetry, so it could miss a gap that needs orbitals or charges to order, or atoms to pair."], "structure": {"cell": {"a": 7.339, "b": 12.755, "c": 7.389, "beta": 109.37}, "sites": [["Y", "4i", 0.2159, 0, 0.7157], ["Y", "8j", 0.2474, 0.1765, 0.2751], ["Te", "2a", 0, 0, 0], ["Te", "2d", 0, 0.5, 0.5], ["Te", "4g", 0, 0.3411, 0], ["Se", "4h", 0, 0.1691, 0.5]], "relaxed_in": "r²SCAN+rVV10", "starting_structure": "a calculated one from the Alexandria database"}, "values": {"band_gap_eV": 0.0, "band_gap_with_spin_orbit_eV": 0.0}, "ground_state": {"method": "r²SCAN+rVV10", "program": "dft", "energy_above_hull_meV_per_atom": 44, "band_gap_eV": 0.0, "band_gap_with_spin_orbit_eV": 0.0, "magnetic_order": "none"}, "notes_on_the_results": {"notes": ["When HSE06 is made self-consistent with spin–orbit coupling, there is still no gap."]}, "run_times": {"this_property": ["HSE06 single point with band energies (12 atoms, 60 k-points, bands at 7 k-points): 45 s on 16 vCPUs (AMD EPYC).", "r²SCAN+SOC single point with band energies (12 atoms, 100 k-points, with a search for the band edges over many further k-points): 37 s on 16 vCPUs (AMD EPYC).", "HSE06+SOC single point with band energies (12 atoms, 60 k-points, bands at 3 k-points): 7.3 min on 16 vCPUs (AMD EPYC).", "r²SCAN single point (12 atoms, 3×3×3 k-mesh): 6 s on 4 vCPUs (AMD EPYC).", "r²SCAN single point (12 atoms, 288 k-points): 15 s on 16 vCPUs (AMD EPYC).", "r²SCAN single point with band energies (12 atoms, 135 k-points, bands at 241 k-points): 20 s on 16 vCPUs (AMD EPYC).", "Together these used 2.5 vCPU-hours."]}}